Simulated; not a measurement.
{"formula": "Sc3AuN", "space_group": "C2/c", "property": "plasma frequency and Fermi velocity", "method": {"name": "r²SCAN", "program": "The DFT code and BoltzTraP2 26.3.1", "known_error": "In our tests on 28 metals, its plasma frequencies missed the measured ones by 13% in the median and were mostly too high, most of all in the magnets Fe and FeSn, at 1.7 and 2.6 times the measured."}, "notes": ["BoltzTraP2 interpolated the bands from 904 irreducible k-points. The sums over the Fermi surface are at 300 K, without spin–orbit coupling. The plasma frequency is Drude's, unscreened. All electrons are taken to have one mean free path λ, which isn't calculated. Correlations that make electrons heavier are left out."], "structure": {"cell": {"a": 10.767, "b": 6.189, "c": 6.166, "beta": 124.95}, "sites": [["Sc", "4e", 0, 0.7121, 0.25], ["Sc", "8f", 0.2319, 0.042, 0.2738], ["Au", "4e", 0, 0.2549, 0.25], ["N", "4c", 0.25, 0.25, 0]], "relaxed_in": "r²SCAN", "starting_structure": "a calculated one from the Open Quantum Materials Database"}, "values": {"plasma_frequency_eV": 2.84, "rms_fermi_velocity_1e5_m_per_s": 2.62, "resistivity_times_mean_free_path_1e-16_ohm_m2": 18.5, "lowest_plasma_frequency_eV": 2.7, "highest_plasma_frequency_eV": 3.05, "resistivity_times_mean_free_path_along_best_axis_1e-16_ohm_m2": 15.9, "resistivity_times_mean_free_path_along_worst_axis_1e-16_ohm_m2": 20.6}, "ground_state": {"method": "r²SCAN", "program": "dft", "energy_above_hull_meV_per_atom": 0, "magnetic_order": "none"}, "notes_on_the_results": {"notes": ["The plasma frequency is 3.05 eV at 13° from the normal to the ab plane, 2.75 along b and 2.70 at 13° from a, with a root mean square of 2.84. On their own k-mesh, these sums have 0.76 states per eV and atom at the Fermi level.", "The resistivity times λ is 15.9 × 10⁻¹⁶ Ω m² at 19° from the normal to the ab plane, 19.5 along b and 20.6 at 19° from a, with a harmonic mean of 18.5."]}, "run_times": {"this_property": ["r²SCAN single point with band energies, 5 runs (10 atoms, 300 k-points): from 10 s (bands at 121 k-points) to 19 s (bands at 320 k-points) on 16 vCPUs, summing to 67 s.", "BoltzTraP2, band interpolation and Boltzmann transport, 3 runs (10 atoms, 7 bands): from 3 s (121 irreducible k-points) to 6 s (904 irreducible k-points) on 4 vCPUs (AMD EPYC), summing to 13 s.", "Together these used 19 vCPU-minutes."]}}